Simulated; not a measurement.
{"formula": "Ba3Fe2IrO9", "space_group": "P6_3mc", "property": "relaxed structure and formation energy", "method": {"name": "r²SCAN+U (U = 2.5 eV on Fe)", "program": "dft", "known_error": "On oxides and halides with a U in our tests, it missed measured formation enthalpies by 0.03 eV per atom and volumes by 1% on average. Its competing phases and elements may have used any of our builds. Put on one zero, their energies agreed within 0.13 meV per atom in nine of ten, but about one magnetic run in fifty ended in another state."}, "notes": ["A learned potential took the relaxation's first steps, and DFT finished it. No distortion of lower symmetry was looked for, except any that an order of spins or orbitals brings, so the crystal may be unstable against one.", "The values with spin–orbit coupling rest on a further run, with no atom moved and the spins started along c. All the others leave it out.", "The hull is built from a list of measured and predicted phases of these elements, in the same method. Most of those were relaxed by a learned potential and then loosely by DFT, which in a few left the potential's cell as it was.", "The energies of the metals with a U, and of O₂, F₂ and Cl₂, each have a shift that is fitted to measured formation enthalpies.", "A label such as Ba1 counts that element's sites, in the structure's order.", "The formation energy is relative to bcc Ba, Fe's fitted energy, fcc Ir and O₂'s fitted energy.", "Our list of phases has no other structure of this formula, so none was compared.", "The magnetic orders were compared without spin–orbit coupling, which is strong on Ir, and can change which is lowest.", "r²SCAN+U can choose the wrong magnetic order, or give one to a crystal that really has none."], "caution": "Some of these results are doubtful; see the notes after them.", "values": {"formation_energy_eV_per_atom": -2.204, "energy_above_hull_meV_per_atom": 0, "band_gap_eV": 0.77, "gap_is_direct": false, "least_direct_gap_eV": 1.0, "density_g_per_cm3": 7.03, "volume_Å3_per_atom": 13.55, "magnetic_order": "ferrimagnetic", "kind_of_order_is_decided_in_this_method": true, "net_moment_μB_per_formula_unit": 3.0, "formation_energy_with_spin_orbit_eV_per_atom": -2.209, "band_gap_with_spin_orbit_eV": 0.72, "dimensions_of_bonding": 3, "is_polar": true, "nearest_neighbours_Å": {"Fe–O": 1.91, "Ir–O": 1.94, "Ba–O": 2.84}, "neighbours": {"Ba1 and Ba2": "12 O at 2.88 to 2.97 Å", "Ba3": "12 O (3 at 2.84, 6 at 2.88 and 3 at 2.95 Å) [BaO₁₂ cuboctahedron]", "Fe1": "6 O (3 at 1.93 and 3 at 2.16 Å) [FeO₆ octahedron, uneven bonds, angles 87 to 95°]", "Fe2": "6 O (3 at 1.91 and 3 at 2.17 Å) [FeO₆ octahedron, uneven bonds, angles 74 to 99°]", "Ir": "6 O at 1.94 Å [IrO₆ octahedron, angles 85 to 92°]", "O1 and O3": "1 Ir at 1.94 Å, 1 Fe at 2.16 to 2.17 Å (Ir–O–Fe 85 to 176°) and 4 Ba at 2.84 to 2.97 Å", "O2": "2 Fe at 1.91 and 1.93 Å (177° apart) and 4 Ba (2 at 2.88, 1 at 2.91 and 1 at 2.95 Å)"}, "shortest_distances_of_other_pairs_Å": {"Fe–Ir": 2.79, "Ba–Fe": 3.33, "Ba–Ir": 3.46, "Fe–Fe": 3.84, "Ba–Ba": 4.0}, "lowest_mixture_of_other_formulas": [{"formula": "Ba2IrO5", "space_group": "Pnma", "share_of_atoms": 0.533, "formation_energy_eV_per_atom": -2.159, "structure_is_from": "Alexandria"}, {"formula": "BaFe2O4", "space_group": "Cmc2_1", "share_of_atoms": 0.467, "formation_energy_eV_per_atom": -2.172, "structure_is_from": "the Materials Project"}], "energy_above_that_mixture_meV_per_atom": -39}, "structure": {"cell": {"a": 5.755, "c": 14.17}, "sites": [["Ba", "2a", 0, 0, 0], ["Ba", "2b", "1/3", "2/3", 0.1571], ["Ba", "2b", "1/3", "2/3", 0.8401], ["Fe", "2a", 0, 0, 0.2402], ["Fe", "2b", "1/3", "2/3", 0.605], ["Ir", "2b", "1/3", "2/3", 0.4084], ["O", "6c", 0.1714, 0.8286, 0.333], ["O", "6c", 0.1654, 0.8346, 0.6691], ["O", "6c", 0.4845, 0.5155, 0.4947]], "relaxed_in": "r²SCAN+U (U = 2.5 eV on Fe)", "before_relaxation": {"source": "a guess, made by putting other elements into another crystal's structure, and relaxing or resizing it with learned potentials", "space_group": "P6_3mc", "cell": {"a": 5.7, "c": 14.021}, "sites": [["Ba", "2a", 0, 0, 0], ["Ba", "2b", "1/3", "2/3", 0.1552], ["Ba", "2b", "1/3", "2/3", 0.8357], ["Fe", "2a", 0, 0, 0.246], ["Fe", "2b", "1/3", "2/3", 0.5972], ["Ir", "2b", "1/3", "2/3", 0.4049], ["O", "6c", 0.1657, 0.8343, 0.3267], ["O", "6c", 0.1693, 0.8307, 0.6649], ["O", "6c", 0.4833, 0.5167, 0.4981]]}}, "notes_on_the_results": {"notes": ["Through its 12 O, Ba1 shares faces with 6 Ba, 5 Fe and 3 Ir, and corners with 12 Ba. Through its 12 O, Ba2 shares faces with 7 Ba, 6 Fe and 1 Ir, and corners with 9 Ba and 3 Ir. Through its 12 O, Ba3 shares faces with 7 Ba, 4 Fe and 3 Ir, and corners with 9 Ba and 3 Fe. Through its 6 O, Fe1 shares faces with 8 Ba, and corners with 3 Fe (Fe–O–Fe 177°) and 3 Ir. Through its 6 O, Fe2 shares faces with 7 Ba and 1 Ir, and corners with 3 Ba and 3 Fe (Fe–O–Fe 177°). Through its 6 O, Ir shares faces with 7 Ba and 1 Fe, and corners with 3 Ba and 3 Fe.", "Occupations of the d shells' natural orbitals, out of 1 for each spin, with U = 2.5 eV on Fe: Fe1, majority 1.00 × 3, 0.98 × 2 and minority 0.25 × 2, 0.12 × 3; Fe2, majority 1.00, 0.99 × 2, 0.98 × 2 and minority 0.27 × 2, 0.13 × 3.", "The band gap runs from the top of the valence bands at M in the majority spin to the bottom of the conduction bands at Γ in the other. The least direct gap within one spin lies at Γ.", "The crystal has moments on Ir, which has no U, and in our tests on such compounds the gap in r²SCAN+U was typically a third of HSE06's."]}, "run_times": {"relaxation_and_ground_state": ["The learned potential PET-OMat, first guess at the structure, which DFT may not use (30 atoms): 7 s on 4 vCPUs (Intel Xeon).", "r²SCAN+U single point, 8 runs (30 atoms): from 27 s (50 k-points, light settings) to 52 s (50 k-points, spin-polarised, light settings) on 4 vCPUs (AMD EPYC), summing to 5.4 min.", "r²SCAN+U single point, 20 runs (spin-polarised): from 16 s (30 atoms, 50 k-points, light settings) to 65 s (60 atoms, 36 k-points, light settings) on 16 vCPUs (AMD EPYC), summing to 12 min.", "r²SCAN+U search for the lowest filling of the orbitals (30 atoms, 9 k-points, spin-polarised, light settings): 1.7 min on 4 vCPUs (AMD EPYC).", "r²SCAN+U relaxation, 3 runs (30 atoms, spin-polarised): from 33 s (50 k-points, 5 steps) to 54 s (147 k-points, 6 steps) on 16 vCPUs (AMD EPYC), summing to 2.0 min.", "r²SCAN+U single point with band energies, 3 runs (30 atoms, spin-polarised): from 24 s (50 k-points, bands at 11 k-points) to 48 s (147 k-points, bands at 49 k-points) on 16 vCPUs (AMD EPYC), summing to 1.7 min.", "r²SCAN+U+SOC single point with band energies (30 atoms, 50 k-points, bands at 11 k-points): 39 s on 16 vCPUs (AMD EPYC).", "Together these used 4.8 vCPU-hours."]}}